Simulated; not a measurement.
{"capacitor": "A film of wurtzite Al₀.₆₇Sc₀.₃₃N (0001), 8 cation planes thick, at the polar bulk's lattice, between Ti-ended TiN(111) electrodes, with Si in place of all the outermost cations at the top face", "model": "It's a periodic stack at 0 K, which starts as one domain with abrupt, coherent interfaces, though the search may move their outermost anions. One slab of the electrode joins the film's top to the next image's bottom, which shorts the capacitor. The cell's area is 27.6 Å², each plane has 3 of the film's cations, and the electrodes are strained onto it. The alloy is one ordered arrangement, with the same composition in every layer, and its rarer cations in zigzag chains of neighbours across the film, so its gap can differ from a random alloy's. Unless a change is named, the film starts stoichiometric, in whole bilayers. Polarisation is counted from the flat, layered form's, so it points to the metal-polar face.", "method": "Plane-wave PAW DFT in VASP 6.6.1 at 520 eV, with 6 irreducible k-points, Gaussian smearing of 0.15 eV and no spin. For each face the learned potential PET-MAD proposed structures, from a basin-hopping search of the registry and the outermost atoms' places, at one orientation of the electrode. Where it found several low ones, they were ranked by three DFT steps each, in a film of 6 cation planes whose middle was held as in the bulk. The whole stack's atoms and its third cell vector were then relaxed in r²SCAN+rVV10, with PET-MAD proposing the steps. Every other method is a single point on that structure. A barrier is the distance from the Fermi level to the film's band edge, extrapolated to its outermost cations along the straight line of the electrostatic potential at its middle's atoms, whose slope is the field. In a polar (001) fluorite that line is fitted with a tail from each face, which falls to 31% a plane, so its field is the one that the middle would have without the faces' distortions. r²SCAN+rVV10's edges are those of a crystal that repeats the film's middle, on a Γ-centred mesh and without spin–orbit coupling. Each other method's edges are those, moved by its difference from r²SCAN+rVV10 in the bulk. r²SCAN+rVV10, PBEsol, LDA and RPBE, whose gaps are too small, are each self-consistent in the whole stack, as is TASK, whose gap is wider. The values with HSE06's edges keep r²SCAN+rVV10's potential and Fermi level in the stack. The polarisation is the Berry phase of the crystal that repeats the middle, and the displacement field adds the electrons' response to the film's field, by PBEsol's optical permittivity. A layer's offset is null where it lacks a fifth or more of the bulk's anions. A contact is a pair within 1.2 times the sum of its covalent radii, and isn't a bond where anions lie between two metals.", "known_errors": "These ideal interfaces miss our marks against measured ones, which are rough, oxidised and full of defects. Our 52 barriers with HSE06's edges are a mean of 0.6 eV (28%) off, counting three that we couldn't calculate as wholly wrong, and their changes between electrodes 0.47 eV (94%), with 71% of signs right. In GaN the Fermi level always came out too near the valence band, by up to 1.2 eV. In our own tests, HSE06 in the whole stack differed from its edges alone by a mean of 0.15 eV, and by up to 0.7 (25%). An electrode twice as thick moved two stacks' barriers by up to 0.07 eV (3%), and Quantum ESPRESSO matched VASP's PBEsol barriers to a mean of 0.01 eV (under 1%). The barriers' changes on switching also miss our mark. Eight are a mean of 0.7 eV (130%) from measured ones, which is worse than guessing no change. SrRuO₃'s screening length on BaTiO₃ is 2.1 and 3.4 times two measured ones. An electrode twice as thick moved two stacks' changes by 0.05 eV (14 and 10%). The four built-in voltages that we checked against measurements were a mean of 1.3 V (about 190%) off, and two had the wrong sign. These energies have no measured values to be checked against. Faces of nearly the same energy can have very different barriers, and the search can miss a lower one. Between HfO₂, Hf₀.₅Zr₀.₅O₂ and ZrO₂ on one electrode, beyond the usual shift between those films, 30% of the barriers differed by over 0.25 eV (14% of their mean), and the worst by 2.5 eV, which can reverse the change on switching. So such a difference may come from the face that was found, and not from the film or electrode.", "numerical_checks": {"polarised_upwards": "The relaxation took 5 DFT points, and left a largest force of 0.019 eV/Å. A single point with spin ended with no moment over 0.05 µB. A finer k-mesh moves PBEsol's barriers by up to 0.019 eV (0.7% of its gap), and the voltage across the film from 1.100 to 1.136 V (by 3%).", "polarised_downwards": "The relaxation took 6 DFT points, and left a largest force of 0.020 eV/Å. A single point with spin ended with no moment over 0.05 µB. A finer k-mesh moves PBEsol's barriers by up to 0.010 eV (0.4% of its gap), and the voltage across the film from -2.080 to -2.096 V (by 1%)."}, "doubts": ["The electrode is strained by up to 5.6%.", "Some of these results are doubtful; see the notes after them."], "the_film's_bulk": {"lattice": "stress-free", "atoms_in_its_cell": 12, "that_cell's_r²SCAN+rVV10_edges_A": [5.636, 5.657, 4.96], "angles_deg": [90.0, 90.0, 119.9], "gaps_eV": {"r²SCAN+rVV10": 3.28, "PBEsol": 2.8, "LDA": 2.75, "RPBE": 2.94, "TASK": 3.93, "HSE06": 4.2}, "the_polar_phase's_r²SCAN+rVV10_polarisation_across_the_film_uC_per_cm2": 106.3, "its_PBEsol_optical_permittivity": 5.7}, "the_electrodes": {"crystal": "rock-salt TiN", "face": "Ti-ended TiN(111)", "r²SCAN+rVV10_bulk_a_b_c_A": [4.222, 4.222, 4.222], "principal_strains_to_fit_the_film_percent": [-5.1, -5.6], "atomic_planes": 7, "atoms_in_its_first_plane": {"Ti": 4}}, "on_switching": {"about": "Each polarity has its own lowest interfaces, so these include any change in their bonding or registry, which a real electrode may not follow. The effective screening length is ε₀ times the barrier's change over the displacement field's, and is negative where that bonding outweighs the imperfect screening.", "the_bottom_electrode": {"electron_barrier_with_the_polarisation_pointing_away_less_towards_it_eV": {"r²SCAN+rVV10": -1.24, "PBEsol": -1.14, "LDA": -1.11, "RPBE": -1.17, "TASK": -1.32, "the_methods_agree_in_sign": "yes", "PBEsol_on_a_finer_k-mesh": -1.16}, "r²SCAN+rVV10_effective_screening_length_A": -0.045}, "the_top_electrode": {"electron_barrier_with_the_polarisation_pointing_away_less_towards_it_eV": {"r²SCAN+rVV10": -2.34, "PBEsol": -2.04, "LDA": -2.02, "RPBE": -2.11, "TASK": -2.67, "the_methods_agree_in_sign": "yes", "PBEsol_on_a_finer_k-mesh": -2.07}, "r²SCAN+rVV10_effective_screening_length_A": -0.086}, "built-in_voltage_as_the_top's_electron_barrier_less_the_bottom's_interpolated_to_no_displacement_field_V": {"r²SCAN+rVV10": -0.48, "PBEsol": -0.44, "LDA": -0.43, "RPBE": -0.45, "TASK": -0.48, "the_methods_agree_in_sign": "yes"}, "mean_of_the_two_electron_barriers_upwards_less_downwards_eV": {"r²SCAN+rVV10": 0.55, "PBEsol": 0.45, "LDA": 0.45, "RPBE": 0.47, "TASK": 0.67, "the_methods_agree_in_sign": "yes"}, "energy_polarised_upwards_less_downwards_J_per_m2": {"r²SCAN+rVV10": -1.13, "PBEsol": -1.24, "LDA": -1.28, "RPBE": -1.14, "the_methods_agree_in_sign": "yes", "PBEsol_on_a_finer_k-mesh": -1.27}, "r²SCAN+rVV10_voltage_on_the_top_electrode_that_would_make_both_equally_stable_to_first_order_V": 0.47}, "what_the_change_does": {"about": "These are against the same capacitor with no change. The changed face was searched afresh, so they include any change in its reconstruction or registry, which can outweigh a small change's own effect.", "without_the_change": "It stays polar, with 106% of the bulk's polarisation across its middle.", "polarised_upwards": {"outcome": "It stays polar, with 107% of the bulk's polarisation across its middle.", "shift_of_the_top's_electron_barrier_eV": {"r²SCAN+rVV10": 0.12, "PBEsol": 0.08, "LDA": 0.1, "RPBE": 0.09, "TASK": 0.23, "the_methods_agree_in_sign": "yes"}}, "polarised_downwards": {"outcome": "It stays polar, with 111% of the bulk's polarisation across its middle.", "shift_of_the_top's_electron_barrier_eV": {"r²SCAN+rVV10": -1.18, "PBEsol": -1.02, "LDA": -1.0, "RPBE": -1.05, "TASK": -1.31, "the_methods_agree_in_sign": "yes"}}}, "polarised_upwards": {"outcome": "It stays polar, with 107% of the bulk's polarisation across its middle.", "between_the_outermost_cation_planes_A": 17.59, "barriers_at_the_bottom_and_top_eV": {"HSE06's edges on r²SCAN+rVV10's line-up": {"for_electrons": [0.99, 2.24], "for_holes": [3.23, 1.98]}, "r²SCAN+rVV10": {"for_electrons": [0.65, 1.9], "for_holes": [2.66, 1.41]}, "PBEsol": {"for_electrons": [0.49, 1.59], "for_holes": [2.34, 1.24]}, "LDA": {"for_electrons": [0.46, 1.55], "for_holes": [2.31, 1.23]}, "RPBE": {"for_electrons": [0.57, 1.71], "for_holes": [2.4, 1.26]}, "TASK": {"for_electrons": [0.9, 2.35], "for_holes": [3.06, 1.61]}, "PBEsol_on_a_finer_k-mesh": {"for_electrons": [0.47, 1.61], "for_holes": [2.36, 1.22]}}, "upward_field_in_the_film_MV_per_cm": {"r²SCAN+rVV10": 7.1, "PBEsol": 6.3, "LDA": 6.2, "RPBE": 6.5, "TASK": 8.3}, "r²SCAN+rVV10_in_the_middle": {"upward_polarisation_of_its_structure_at_no_field_uC_per_cm2": 113.4, "upward_displacement_field_uC_per_cm2": 117.0, "strain_across_the_film_percent": 0.4}, "r²SCAN+rVV10_cation_planes_from_the_bottom": {"height_A": [0.0, 2.47, 4.97, 7.47, 9.95, 12.45, 15.01, 17.59], "cations'_offset_above_their_layer's_anions_A": [0.63, 0.53, 0.54, 0.54, 0.53, 0.55, 0.59, 0.73], "that_offset_in_the_bulk_A": [0.5, 0.5, 0.5, 0.5, 0.5, 0.5, 0.5, 0.5], "states_at_the_Fermi_level_per_eV_and_cation": [0.057, 0.0065, 0.00071, 8.7e-05, 9.4e-05, 0.0008, 0.0048, 0.02], "cations'_mean_Bader_charge_e": [2.15, 2.23, 2.23, 2.22, 2.22, 2.23, 2.25, 1.16]}, "r²SCAN+rVV10_interfaces": {"bottom": {"outermost_cations_to_the_electrode's_first_plane_A": 2.47, "that_plane's_buckling_A": 0.08, "outermost_non-metals'_heights_beyond_those_cations_A": {"N": [0.22, 0.83, 0.86]}, "contacts_from_the_film_to_the_electrode": [{"pair": "N–Ti", "per_nm2": 25.3, "shortest_and_mean_A": [2.21, 2.3]}, {"pair": "Al–Ti", "per_nm2": 14.5, "shortest_and_mean_A": [2.64, 2.88]}, {"pair": "Sc–Ti", "per_nm2": 14.5, "shortest_and_mean_A": [2.69, 3.17]}], "Bader_charge_of_the_electrode's_nearer_half_e_per_nm2": 5.79, "outermost_non-metals'_mean_Bader_charges_e": {"N": -2.18}, "search": "Of 192 structures relaxed on PET-MAD, no other was distinct and low enough to try in DFT."}, "top": {"outermost_cations_to_the_electrode's_first_plane_A": 2.1, "that_plane's_buckling_A": 0.15, "outermost_non-metals'_heights_beyond_those_cations_A": {"N": [-0.94, -0.81, -0.44]}, "contacts_from_the_film_to_the_electrode": [{"pair": "N–Ti", "per_nm2": 3.6, "shortest_and_mean_A": [2.47, 2.47]}, {"pair": "Si–Ti", "per_nm2": 32.6, "shortest_and_mean_A": [2.53, 2.67]}], "the_film_is_reconstructed_here": "Its outermost cations lie up to 1.2 Å from the bulk's sites.", "Bader_charge_of_the_electrode's_nearer_half_e_per_nm2": 6.36, "outermost_non-metals'_mean_Bader_charges_e": {"N": -2.27}, "search": "PET-MAD relaxed 192 structures, and DFT tried 4. In J/m² over the chosen one they had 0.17, 0.13, 0.00, 0.18 in r²SCAN+rVV10, roughly, and -0.09, -0.05, 0.00, 0.06 on PET-MAD."}}, "r²SCAN+rVV10_structure": {"formula": "N36Sc7Al14Si3Ti16", "cell_A": [[5.636, 0.0, 0.0], [-2.818, 4.905, 0.0], [-1.405, -1.934, 29.613]], "atoms_x_y_z_A": "Ti 0.34 0.80 -4.90; Ti 1.74 3.25 -4.90; Ti -1.07 3.27 -4.90; Ti 3.14 0.79 -4.90; N 4.55 1.63 -3.69; N 3.15 4.11 -3.67; N 0.32 4.07 -3.65; N 1.76 1.62 -3.64; Ti 4.55 0.00 -2.50; Ti 3.17 2.51 -2.48; Ti 0.33 2.42 -2.48; Ti -1.06 4.90 -2.41; N 1.72 3.11 -0.86; N 4.54 1.78 -0.83; N 1.98 0.00 -0.22; Sc 2.73 4.90 0.00; Al -0.03 3.24 0.00; Al 2.79 1.66 0.00; N 0.14 3.07 1.84; N 2.95 1.84 1.84; N 5.49 0.00 2.15; Sc 1.97 0.00 2.35; Al -0.93 1.69 2.53; Al 1.88 3.22 2.53; N -1.02 1.80 4.39; N 1.80 3.11 4.39; N 2.06 0.00 4.51; Sc 5.60 0.00 4.90; Al 0.03 3.24 5.00; Al 2.84 1.67 5.00; N 0.10 3.13 6.86; N 2.92 1.78 6.87; N 5.51 0.00 7.06; Sc 1.97 0.00 7.42; Al -0.94 1.69 7.49; Al 1.88 3.22 7.49; N -1.02 1.80 9.36; N 1.79 3.11 9.37; N 2.05 0.00 9.54; Sc 5.59 0.01 9.84; Al 0.02 3.23 10.00; Al 2.85 1.68 10.00; N 0.07 3.14 11.89; N 2.91 1.77 11.89; N 5.50 0.00 11.92; Al 1.89 3.27 12.43; Sc 1.89 0.01 12.44; Al -0.93 1.63 12.48; N 1.84 3.19 14.29; N -0.94 1.69 14.37; N 2.04 0.02 14.62; Al 0.06 3.21 14.83; Al 2.89 1.73 14.89; Sc 2.78 4.77 15.32; N 3.04 2.69 16.64; N 0.24 2.93 16.78; N 4.52 0.42 17.14; Si -1.19 2.11 17.50; Si 1.70 2.14 17.62; Si 0.24 4.56 17.64; Ti 4.59 0.49 19.61; Ti 1.77 0.52 19.64; Ti 3.17 2.96 19.73; Ti 0.33 2.96 19.76; N 3.17 1.32 20.88; N 0.34 1.30 20.89; N -1.08 3.79 20.90; N 1.75 3.79 20.90; Ti 0.34 4.59 22.13; Ti -2.48 4.60 22.13; Ti 1.75 2.14 22.13; Ti -1.07 2.14 22.14; N 3.16 2.96 23.40; N 4.57 0.51 23.42; N 0.34 2.96 23.42; N 1.75 0.51 23.42"}}, "polarised_downwards": {"outcome": "It stays polar, with 111% of the bulk's polarisation across its middle.", "between_the_outermost_cation_planes_A": 17.33, "barriers_at_the_bottom_and_top_eV": {"HSE06's edges on r²SCAN+rVV10's line-up": {"for_electrons": [2.23, -0.1], "for_holes": [2.21, 4.54]}, "r²SCAN+rVV10": {"for_electrons": [1.89, -0.44], "for_holes": [1.63, 3.96]}, "PBEsol": {"for_electrons": [1.63, -0.45], "for_holes": [1.41, 3.49]}, "LDA": {"for_electrons": [1.57, -0.47], "for_holes": [1.41, 3.46]}, "RPBE": {"for_electrons": [1.74, -0.41], "for_holes": [1.45, 3.59]}, "TASK": {"for_electrons": [2.22, -0.32], "for_holes": [1.95, 4.49]}, "PBEsol_on_a_finer_k-mesh": {"for_electrons": [1.63, -0.46], "for_holes": [1.41, 3.5]}}, "upward_field_in_the_film_MV_per_cm": {"r²SCAN+rVV10": -13.5, "PBEsol": -12.0, "LDA": -11.8, "RPBE": -12.4, "TASK": -14.6}, "r²SCAN+rVV10_in_the_middle": {"upward_polarisation_of_its_structure_at_no_field_uC_per_cm2": -117.9, "upward_displacement_field_uC_per_cm2": -124.7, "strain_across_the_film_percent": 1.2}, "r²SCAN+rVV10_cation_planes_from_the_bottom": {"height_A": [0.0, 2.53, 5.03, 7.54, 10.06, 12.56, 15.08, 17.33], "cations'_offset_above_their_layer's_anions_A": [-0.59, -0.56, -0.57, -0.57, -0.56, -0.57, -0.59, -1.09], "that_offset_in_the_bulk_A": [-0.5, -0.5, -0.5, -0.5, -0.5, -0.5, -0.5, -0.5], "states_at_the_Fermi_level_per_eV_and_cation": [0.019, 0.005, 0.00071, 0.00023, 0.00074, 0.004, 0.017, 0.027], "cations'_mean_Bader_charge_e": [1.71, 2.22, 2.22, 2.23, 2.23, 2.22, 2.2, 1.61]}, "r²SCAN+rVV10_interfaces": {"bottom": {"outermost_cations_to_the_electrode's_first_plane_A": 2.6, "that_plane's_buckling_A": 0.21, "outermost_non-metals'_heights_beyond_those_cations_A": {"N": [-0.62, -0.62, -0.54]}, "contacts_from_the_film_to_the_electrode": [{"pair": "Sc–Ti", "per_nm2": 25.3, "shortest_and_mean_A": [2.77, 3.68]}, {"pair": "Al–Ti", "per_nm2": 21.7, "shortest_and_mean_A": [3.0, 3.02]}], "Bader_charge_of_the_electrode's_nearer_half_e_per_nm2": 0.05, "outermost_non-metals'_mean_Bader_charges_e": {"N": -2.23}, "search": "PET-MAD relaxed 192 structures, and DFT tried 4. In J/m² over the chosen one they had 0.00, 0.58, 0.59, 0.72 in r²SCAN+rVV10, roughly, and 0.00, 0.15, 0.19, 0.21 on PET-MAD."}, "top": {"outermost_cations_to_the_electrode's_first_plane_A": 2.43, "that_plane's_buckling_A": 0.24, "outermost_non-metals'_heights_beyond_those_cations_A": {"N": [0.84, 1.19, 1.23]}, "contacts_from_the_film_to_the_electrode": [{"pair": "N–Ti", "per_nm2": 32.6, "shortest_and_mean_A": [1.99, 2.12]}, {"pair": "Si–Ti", "per_nm2": 21.7, "shortest_and_mean_A": [2.61, 2.86]}], "this_face_has_reacted": "The electrode took 3 of the film's N in each cell, against 3 of its cations in a plane.", "Bader_charge_of_the_electrode's_nearer_half_e_per_nm2": 10.75, "outermost_non-metals'_mean_Bader_charges_e": {"N": -1.99}, "search": "PET-MAD relaxed 192 structures, and DFT tried 4. In J/m² over the chosen one they had 0.08, 0.18, 0.40, 0.00 in r²SCAN+rVV10, roughly, and -0.11, -0.06, -0.05, 0.00 on PET-MAD."}}, "r²SCAN+rVV10_structure": {"formula": "N36Si3Al14Sc7Ti16", "cell_A": [[5.636, 0.0, 0.0], [-2.818, 4.905, 0.0], [-1.63, -1.671, 29.852]], "atoms_x_y_z_A": "N 2.33 2.45 -6.33; N 0.92 4.90 -6.33; N -1.90 4.90 -6.33; N -0.49 2.45 -6.33; Ti 0.92 3.25 -5.05; Ti 2.32 0.81 -5.04; Ti 3.74 3.26 -5.04; Ti 5.16 0.81 -5.04; N 3.75 1.65 -3.81; N -0.51 4.08 -3.80; N 2.34 4.07 -3.80; N 0.92 1.63 -3.79; Ti 0.91 4.90 -2.73; Ti -0.47 2.47 -2.58; Ti 2.33 2.43 -2.58; Ti 0.88 0.00 -2.53; Al -1.84 3.25 -0.02; Al 0.98 1.65 -0.02; Sc 0.94 4.90 0.03; N -2.59 4.90 0.54; N 2.76 1.80 0.62; N -0.06 3.10 0.62; Al 2.83 1.69 2.49; Al 0.01 3.21 2.49; Sc -2.71 4.90 2.60; N 0.81 4.90 2.94; N -1.75 3.11 3.16; N 1.06 1.79 3.16; Al -1.84 3.22 5.02; Al 0.98 1.69 5.02; Sc 0.89 4.90 5.05; N -2.65 4.90 5.47; N 2.76 1.77 5.66; N -0.06 3.13 5.66; Al 2.83 1.67 7.53; Al 0.01 3.23 7.53; Sc -2.74 4.90 7.58; N 0.82 4.90 8.02; N -1.77 3.12 8.16; N 1.05 1.78 8.16; Al -1.84 3.22 10.02; Al 0.98 1.68 10.02; Sc 0.90 4.90 10.13; N -2.63 4.90 10.49; N 2.75 1.80 10.68; N -0.07 3.11 10.68; Al 2.84 1.70 12.54; Al 0.02 3.21 12.54; Sc -2.69 4.90 12.58; N 0.85 4.90 12.93; N -1.75 3.12 13.23; N 1.07 1.79 13.23; Sc 3.74 0.00 15.05; Al -1.85 3.24 15.10; Al 0.96 1.67 15.10; N 0.21 0.00 15.53; N 2.71 1.81 15.74; N -0.10 3.11 15.75; Si 5.18 0.02 17.29; Si 3.24 1.34 17.34; Si 0.46 3.57 17.36; N -0.43 4.90 18.18; N 0.68 2.39 18.53; N 3.52 2.45 18.57; Ti 0.72 0.74 19.64; Ti 2.11 3.21 19.77; Ti -0.73 3.20 19.78; Ti 3.50 0.78 19.88; N -0.69 1.58 20.98; N -2.12 4.06 20.98; N 2.09 1.59 20.99; N 0.70 4.04 21.00; Ti 0.70 2.42 22.21; Ti 3.52 2.44 22.22; Ti 2.12 4.86 22.23; Ti -0.72 4.86 22.23"}}, "notes_on_the_results": {"doubts": ["With the film polarised downwards, the top face reacted in the search and isn't abrupt, as the electrode took 3 of the film's N in each cell, against 3 of its cations in a plane.", "With the film polarised downwards, in r²SCAN+rVV10 a band edge at a face is past the Fermi level, so carriers have spilled into the film. "]}, "run_times": ["r²SCAN+rVV10 relaxation of the film's bulk crystal in VASP (12 atoms): 1,844 s on 32 vCPUs (AMD EPYC).", "r²SCAN+rVV10, PBEsol, LDA, RPBE, TASK band edges of the film's bulk crystal in VASP (12 atoms): 82 s on 32 vCPUs (Intel Xeon).", "HSE06 band edges of the film's bulk crystal in VASP (12 atoms): 927 s on 32 vCPUs (AMD EPYC).", "r²SCAN+rVV10 Berry phases and PBEsol optical permittivity of the film's bulk crystal in VASP (12 atoms): 672 s on 32 vCPUs (AMD EPYC).", "r²SCAN+rVV10 relaxation of an electrode's bulk crystal in VASP (8 atoms): 752 s on 16 vCPUs (AMD EPYC).", "search for an interface's structure with the learned potential PET-MAD, 4 runs (52 atoms): 140 to 237 s each on 32 vCPUs (AMD EPYC, Intel Xeon).", "first relaxation of a capacitor with the learned potential PET-MAD, 15 runs (64 to 76 atoms): 11 to 18 s each on 8 vCPUs (AMD EPYC, Intel Xeon).", "r²SCAN+rVV10 relaxation of a capacitor in VASP, with steps from PET-MAD, 15 runs (64 to 76 atoms): 775 to 1,923 s each on 32 vCPUs (AMD EPYC, Intel Xeon).", "r²SCAN+rVV10 single point of a capacitor in VASP, with Bader charges by critic2, 3 runs (76 atoms): 499 to 509 s each on 32 vCPUs (AMD EPYC, Intel Xeon).", "PBEsol, LDA, RPBE single points of a capacitor in VASP, 3 runs (76 atoms): 413 to 783 s each on 32 vCPUs (AMD EPYC).", "PBEsol single point of a capacitor in VASP, 3 runs (76 atoms): 373 to 459 s each on 32 vCPUs (AMD EPYC, Intel Xeon).", "r²SCAN+rVV10 single point of a capacitor with spin in VASP, 3 runs (76 atoms): 948 to 1,404 s each on 32 vCPUs (AMD EPYC, Intel Xeon).", "TASK single point of a capacitor in VASP, 3 runs (76 atoms): 419 to 473 s each on 32 vCPUs (AMD EPYC, Intel Xeon).", "r²SCAN+rVV10 band edges and Berry phase of a crystal that repeats the film's middle in VASP, 3 runs (12 atoms): 92 to 105 s each on 32 vCPUs (AMD EPYC)."]}